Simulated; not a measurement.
{"formula": "ZrCo2Sn2", "space_group": "Pmmn", "property": "electric field gradients and quadrupole couplings", "method": {"name": "r²SCAN", "program": "dft", "known_error": "In our tests on 74 crystals, none a known magnet or with a U, 83 quadrupole couplings lay typically 10% from the measured ones, but small ones can be far off, and in four salts with nearly degenerate d orbitals Fe's Mössbauer splittings were mostly 1.6 to 3 times too large."}, "notes": ["The gradients are for atoms at rest. Vzz is the tensor's principal value of largest size. A coupling is the size of eQVzz/h, for the isotope's tabulated quadrupole moment Q (Stone, IAEA, INDC(NDS)-0833, 2021). A site's number counts its element's sites in the structure's order.", "Spin–orbit coupling is left out, which can move the gradients at and beside Sn. In our tests it moved some heavy elements' by next to nothing, and Bi's in Bi₂Se₃ by over half.", "The gradients are those of the magnetic state, whose order, uneven filling of the orbitals or slight distortion can give a site a gradient or an asymmetry that the structure's symmetry forbids. Where it makes a site's atoms differ, the largest is given. An NQR line leaves out the hyperfine field of that order, which would split it.", "The remaining notes are on the crystal's structure and ground state.", "r²SCAN puts the magnetic metals Cr, Fe and Co too low in energy beside many of their compounds, so one that has been made can seem unstable, most of all where that element is among its competing phases. r²SCAN puts grey tin, the reference for Sn, about 0.1 eV per atom too far below white tin, the metal (against the real difference in Mehl et al., arXiv:2010.07168). So a metal's formation energy can be about 0.1 eV too high for each Sn atom, as our fit to measured intermetallics also finds, with a wide scatter. That changes its energy above the hull only where elemental Sn is a competing phase.", "r²SCAN can give a metal moments that are too large, or that the real one lacks, and can choose the wrong order."], "caution": "Some of these results are doubtful; see the notes after them.", "values": {"sites": {"Zr": {"Vzz_1e21_V_per_m2": -6.0, "asymmetry": 0.89, "isotope": "91Zr", "quadrupole_coupling_size_MHz": 25.6, "highest_NQR_line_MHz": 6.88}, "Co1": {"Vzz_1e21_V_per_m2": -2.11, "asymmetry": 0.23, "Vzz_axis": "along c", "isotope": "59Co", "quadrupole_coupling_size_MHz": 21.4, "highest_NQR_line_MHz": 4.56}, "Co2": {"Vzz_1e21_V_per_m2": -1.63, "asymmetry": 0.72, "Vzz_axis": "along c", "isotope": "59Co", "quadrupole_coupling_size_MHz": 16.6, "highest_NQR_line_MHz": 3.36}, "Sn1": {"Vzz_1e21_V_per_m2": -10.7, "asymmetry": 0.2}, "Sn2": {"Vzz_1e21_V_per_m2": -11.2, "asymmetry": 0.68}}}, "structure": {"origin_choice": 2, "cell": {"a": 4.312, "b": 4.394, "c": 9.338}, "sites": [["Zr", "2a", 0.25, 0.25, 0.172], ["Co", "2b", 0.25, 0.75, 0.3292], ["Co", "2b", 0.25, 0.75, 0.9988], ["Sn", "2a", 0.25, 0.25, 0.4963], ["Sn", "2a", 0.25, 0.25, 0.8313]], "relaxed_in": "r²SCAN", "starting_structure": "a calculated one from the Alexandria database"}, "ground_state": {"method": "r²SCAN", "program": "dft", "energy_above_hull_meV_per_atom": 84, "magnetic_order": "antiferromagnetic", "kind_of_order_is_decided_in_this_method": false}, "notes_on_the_results": {"notes": ["By Löwdin's projections, Co1's d orbitals hold 8.07 electrons, and dxy + dx²−y² − (dxz + dyz)/2 − dz² is −0.05, with z along the axis of Vzz; Co2's d orbitals hold 7.93 electrons, and dxy + dx²−y² − (dxz + dyz)/2 − dz² is −0.08, with z along the axis of Vzz. These counts move charge from anions to cations, so they compare only between sites with like neighbours, and to about 0.03 electron. A positive imbalance makes Vzz more positive, but uneven p orbitals, which aren't counted, often outweigh it.", "At Zr, Sn1 and Sn2, a coarser mesh of k-points may change the gradient by up to a quarter, or by 0.04 × 10²¹ V/m² where it is small.", "Where the asymmetry is near 1, Vzz's sign and axis say little.", "The remaining notes are on the crystal's structure and ground state.", "The magnetic order is undecided, since the lowest states are too close to rank with confidence."]}, "run_times": {"this_property": ["r²SCAN single point with electric field gradients, 2 runs (20 atoms, spin-polarised): 52 s (252 k-points) and 1.8 min (576 k-points) on 16 vCPUs (AMD EPYC).", "r²SCAN single point (20 atoms, 252 k-points, spin-polarised): 62 s on 16 vCPUs (AMD EPYC).", "Together these used 59 vCPU-minutes."]}}